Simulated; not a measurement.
{"formula": "LaScSb", "space_group": "P4/nmm", "property": "relaxed structure and formation energy", "method": {"name": "r²SCAN+rVV10", "program": "dft", "known_error": "On compounds with a large volume per atom in our tests, it missed measured formation enthalpies by 0.06 eV per atom and volumes by 1.7% on average. Its competing phases and elements may have used any of our builds. Put on one zero, their energies agreed within 0.13 meV per atom in nine of ten, but about one magnetic run in fifty ended in another state."}, "notes": ["A learned potential took the relaxation's first steps, and DFT finished it. No distortion of lower symmetry was looked for, except any that an order of spins or orbitals brings, so the crystal may be unstable against one.", "The values with spin–orbit coupling rest on a further run, with no atom moved and the spins started along c. All the others leave it out.", "The hull is built from a list of measured and predicted phases of these elements, in the same method. Most of those were relaxed by a learned potential and then loosely by DFT, which in a few left the potential's cell as it was.", "In our tests the cohesive energies of 22 transition metals missed by 0.4 eV per atom on average, and a compound carries its elements' errors in proportion.", "The states at the Fermi level are averaged over about 0.1 eV.", "The formation energy is relative to double hcp La, hcp Sc (ferromagnetic in r²SCAN+rVV10, unlike the real metal; the moments lower that metal by about 40 meV per Sc atom) and rhombohedral Sb.", "r²SCAN+rVV10 can give a metal moments that are too large, or that the real one lacks, and can choose the wrong order."], "caution": "Some of these results are doubtful; see the notes after them.", "values": {"formation_energy_eV_per_atom": -1.035, "energy_above_hull_meV_per_atom": 7, "cohesive_energy_eV_per_atom": 4.78, "band_gap_eV": 0.0, "states_at_fermi_level_per_eV_per_atom": 0.56, "unenhanced_sommerfeld_coefficient_mJ_per_K2_per_mol_of_atoms": 1.32, "density_g_per_cm3": 5.96, "volume_Å3_per_atom": 28.37, "magnetic_order": "ferromagnetic", "kind_of_order_is_decided_in_this_method": false, "net_moment_μB_per_formula_unit": 0.97, "formation_energy_with_spin_orbit_eV_per_atom": -1.037, "band_gap_with_spin_orbit_eV": 0.0, "states_at_fermi_level_with_spin_orbit_per_eV_per_atom": 0.6, "dimensions_of_bonding": 3, "is_polar": false, "nearest_neighbours_Å": {"Sc–Sb": 3.04, "La–Sb": 3.29}, "neighbours": {"La": "5 Sb (4 at 3.29 and 1 at 3.50 Å), 4 Sc at 3.79 Å and 4 La at 4.01 Å", "Sc": "4 Sb at 3.04 Å, 4 Sc at 3.14 Å and 4 La at 3.79 Å", "Sb": "4 Sc at 3.04 Å and 5 La (4 at 3.29 and 1 at 3.50 Å)"}, "lowest_mixture_of_other_formulas": [{"formula": "LaSb", "space_group": "Fm-3m", "share_of_atoms": 0.667, "formation_energy_eV_per_atom": -1.52, "structure_is_from": "the Materials Project"}, {"formula": "Sc", "share_of_atoms": 0.333}], "energy_above_that_mixture_meV_per_atom": -22}, "structure": {"origin_choice": 2, "cell": {"a": 4.435, "c": 8.655}, "sites": [["La", "2c", 0.25, 0.25, 0.3556], ["Sc", "2a", 0.75, 0.25, 0], ["Sb", "2c", 0.25, 0.25, 0.7602]], "relaxed_in": "r²SCAN+rVV10", "before_relaxation": {"source": "a calculated one from the Alexandria database", "space_group": "P4/nmm", "origin_choice": 2, "cell": {"a": 4.487, "c": 8.543}, "sites": [["La", "2c", 0.25, 0.25, 0.351], ["Sc", "2a", 0.75, 0.25, 0], ["Sb", "2c", 0.25, 0.25, 0.7535]]}}, "notes_on_the_results": {"notes": ["The crystal lies 7 meV per atom above another structure of this formula, one from the Materials Project in space group I4/mmm. That structure has a formation energy of −1.043 eV per atom and 28.6 Å³ per atom, and is listed with 6 atoms in its primitive cell. On its own mesh of k-points, that structure's gap is zero in r²SCAN+rVV10 (a full calculation may find another magnetic order, and a gap that differs by about 1 eV). The Materials Project or the COD lists a sample in that space group.", "The relaxed crystal is itself among the listed phases, one built by analogy with a form of TbScSb.", "The magnetic order is undecided, since the lowest states are too close to rank with confidence."]}, "run_times": {"relaxation_and_ground_state": ["The learned potential PET-MAD, first guess at the structure, which DFT may not use (6 atoms): 10 s on 4 vCPUs (Intel Xeon).", "r²SCAN+rVV10 single point, 13 runs (6 atoms): from 9 s (294 k-points, light settings) to 48 s (294 k-points, spin-polarised, light settings) on 4 vCPUs (AMD EPYC), summing to 5.1 min.", "r²SCAN+rVV10 single point, 11 runs (12 atoms, spin-polarised): from 10 s (196 k-points, light settings) to 23 s (192 k-points, light settings) on 16 vCPUs (AMD EPYC), summing to 3.0 min.", "r²SCAN+rVV10 relaxation, 11 runs (spin-polarised): from 11 s (6 atoms, 216 k-points, 4 steps) to 46 s (12 atoms, 256 k-points, 2 steps) on 16 vCPUs (AMD EPYC), summing to 5.3 min.", "r²SCAN+rVV10 relaxation (6 atoms, 216 k-points, 5 steps): 17 s on 4 vCPUs (AMD EPYC).", "r²SCAN+rVV10 single point with band energies (6 atoms, 512 k-points, bands at 144 k-points, spin-polarised): 20 s on 16 vCPUs (AMD EPYC).", "r²SCAN+rVV10 single point with density of states (6 atoms, 128 k-points, 1,024-point k-mesh for the density of states, spin-polarised): 11 s on 16 vCPUs (AMD EPYC).", "r²SCAN+rVV10+SOC single point with density of states (6 atoms, 128 k-points, 1,024-point k-mesh for the density of states): 30 s on 16 vCPUs (AMD EPYC).", "Together these used 2.9 vCPU-hours."]}}